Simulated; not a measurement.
{"material": "amorphous SiO₂/largely crystalline HfO₂ with an oxide layer of 75% Ca and 25% Mg", "family": "dipole layers between amorphous silica and largely crystalline hafnia", "design": {"dopant": "Ca", "codopant": "Mg", "share": 25}, "added_cations_1e14_per_cm2": {"Ca": 5.44, "Mg": 1.81}, "method": "Learned potentials made this structure. NEP89 quenched the two films, and PET-MAD relaxed them, and then, with every mass set to 25 u, melted the middle of the stack at 5000 K, held it at 3200 K for 4.5 ps, cooled it to 1400 K in 9 ps and then to 100 K, and relaxed it. r²SCAN at 500 eV (PAW, Γ point, dipole correction) then relaxed it for up to 12 steps, towards 0.12 eV/Å. Atoms tagged 0 stayed where the potentials put them, and those tagged 2 moved as one body. The undoped stacks' and crystalline oxides' values were calculated beforehand in the DFT code, with the same PAW files. A threshold shift is the vacuum step of a blank, which is the same stack with a layer of HfO₂, less this stack's.", "check_against_measurements": "This method missed its check: for six elements, differences between mean shifts were 0.32 V off, where 0.25 was allowed and predicting no change gives 0.44. That supports a large change's direction, and not its size. The other quantities are unchecked. No measured shift was compared for Ca.", "limits": "There is no silicon channel, gate metal or fixed charge, and the layer was put at the interface by hand. The potentials have no explicit long-range electrostatics. PET-MAD's energies favour large dipoles more than r²SCAN's do, so it probably exaggerates differences between layers. The slab's free faces can set its gap. The melt's height is fixed by an assumed volume for each oxide, which the added thickness mostly repeats.", "note": "This is one small glass. Its step scatters from glass to glass by 0.6 to 1.2 V, depending on the layer, so only the mean of many is a prediction. A state's shares are as the DFT code divides it among the atoms, and another division would give other shares.", "zero_of_the_shifts": "The blank only adds HfO₂ to HfO₂, which should shift nothing, yet its vacuum step lies 0.26 ± 0.05 V from that of the stack with no layer, for an unknown cause. So the zero of these shifts is unsure by about that much, and those from the blank were mostly more negative than the measured ones.", "threshold_shift_of_all_cells_V": {"mean": -0.756, "standard_error": 0.079, "cells": 127, "mean_from_the_stack_with_no_layer": -0.495}, "r2SCAN": {"vacuum_step_hafnia_less_silica_eV": -1.809, "slab_gap_eV": 3.659, "highest_filled_state_shares": {"O": 0.94, "Si": 0.05, "Hf": 0.0, "Ca": 0.01, "Mg": 0.0}, "lowest_empty_state_shares": {"O": 0.39, "Si": 0.0, "Hf": 0.61, "Ca": 0.0, "Mg": 0.0}, "threshold_shift_V": 1.075, "largest_force_left_eV_per_angstrom": 0.146, "dopants": {"Ca": {"effective_coordination_number": 4.49, "oxygen_bond_angstrom": 2.334, "share_of_its_oxygens_on_Si": 0.74, "share_of_its_oxygens_on_Hf": 0.43}, "Mg": {"effective_coordination_number": 4.09, "oxygen_bond_angstrom": 1.989, "share_of_its_oxygens_on_Si": 0.29, "share_of_its_oxygens_on_Hf": 0.57}}, "Si_O_Si_bridges": 39, "oxygens_on_one_Si": 18, "O_O_bonds": 0}, "structure_from_the_learned_potentials": {"cell_angstrom": [10.5, 10.5, 29.0], "elements": "O O Si O O O O O O O Si O O O Si Si O O Si Si O O Si Si O O Si O Si Si O Si Si Si Si Si O Si Si O Si O Si O O O O O Si O O O O O O Si O O O O O O O Si O O Si O O O O O O Hf Hf Hf O O O Hf O O O O O Hf O O O Hf Hf Hf O O O Hf O O O O O Hf O O O O O O O Hf O O O O Hf O Hf O O Hf Hf O O O Hf O O O O O Hf O Hf Hf Hf Hf O Hf O O O Hf O Hf O O Ca O Ca O Ca Ca O Mg O Ca O Mg O Ca", "tags": "1010001011010010111101101000001110001111111110101111000010000010000101112211222121112211111212222121121221212212111112122111222222211112111222211111111111111111", "positions_angstrom": [[8.393, 8.513, 10.425], [10.096, 2.97, 6.382], [3.694, 9.361, 13.617], [10.276, 7.886, 8.505], [8.275, 9.634, 7.862], [0.673, 5.413, 7.624], [7.757, 3.527, 10.611], [6.567, 9.819, 5.717], [3.822, 6.44, 11.019], [1.753, 2.029, 9.192], [7.968, 6.648, 6.731], [7.795, 8.952, 18.291], [10.433, 0.871, 7.926], [6.603, 4.826, 8.723], [4.057, 6.889, 15.178], [10.237, 1.318, 6.372], [0.177, 4.993, 14.069], [9.834, 2.27, 11.343], [10.009, 1.798, 12.931], [2.51, 5.567, 10.746], [8.426, 7.992, 5.875], [10.36, 0.237, 12.917], [4.656, 2.283, 15.205], [3.906, 7.888, 8.281], [3.001, 7.491, 16.308], [9.047, 0.356, 5.748], [1.273, 0.52, 8.758], [5.052, 3.951, 6.901], [8.095, 9.594, 6.249], [8.754, 8.41, 8.814], [8.687, 2.122, 13.887], [4.234, 8.001, 11.109], [3.035, 2.724, 9.862], [2.573, 0.771, 6.218], [4.541, 2.48, 7.352], [5.128, 10.182, 6.382], [3.231, 8.661, 12.178], [7.657, 1.892, 15.15], [7.298, 7.635, 11.452], [7.765, 7.861, 12.967], [6.62, 4.693, 10.37], [5.8, 8.256, 11.393], [0.247, 5.526, 12.512], [2.735, 4.324, 9.794], [1.835, 5.111, 12.184], [2.347, 10.496, 7.653], [4.503, 0.164, 13.198], [4.578, 6.407, 8.132], [9.353, 3.551, 10.439], [1.289, 6.455, 10.095], [7.256, 6.115, 10.941], [5.386, 4.164, 11.186], [7.896, 7.128, 8.3], [5.435, 1.147, 7.064], [3.135, 2.264, 6.556], [9.962, 4.317, 7.344], [7.924, 0.458, 15.916], [4.354, 2.448, 8.959], [2.32, 7.533, 8.042], [6.473, 6.124, 6.374], [8.878, 5.3, 6.621], [1.109, 0.936, 5.537], [3.999, 8.658, 9.673], [0.96, 6.769, 8.518], [9.624, 3.639, 8.791], [4.681, 8.892, 7.267], [5.628, 5.337, 7.524], [3.275, 2.165, 11.319], [3.78, 10.468, 5.458], [2.274, 9.646, 14.314], [9.912, 4.825, 11.312], [1.069, 10.104, 10.03], [5.872, 5.69, 21.531], [7.127, 2.188, 23.113], [2.169, 4.113, 14.239], [6.062, 2.336, 19.467], [8.595, 5.692, 21.718], [5.873, 2.188, 21.531], [5.835, 0.439, 23.488], [3.5, 7.653, 18.221], [5.833, 7.445, 23.487], [10.149, 0.381, 19.792], [1.811, 7.157, 19.167], [8.081, 5.449, 15.349], [0.58, 3.94, 23.479], [9.711, 7.44, 22.006], [5.461, 6.356, 15.713], [9.862, 7.481, 19.888], [4.022, 1.028, 16.009], [3.729, 0.481, 17.927], [8.83, 0.243, 17.8], [7.129, 9.187, 23.113], [7.276, 0.756, 19.088], [3.347, 2.191, 21.727], [5.876, 9.185, 21.529], [9.71, 3.94, 22.005], [0.581, 0.44, 23.48], [4.128, 5.604, 18.124], [8.597, 9.189, 21.719], [4.634, 3.903, 19.98], [6.94, 6.331, 17.964], [4.459, 7.443, 22.017], [9.996, 5.854, 17.575], [8.277, 7.438, 23.536], [3.022, 3.94, 23.539], [4.957, 7.536, 19.808], [5.834, 3.942, 23.488], [4.713, 2.247, 18.083], [8.274, 3.94, 23.531], [1.872, 9.189, 23.112], [9.835, 3.928, 19.919], [0.58, 7.44, 23.48], [4.934, 9.228, 17.789], [4.867, 3.662, 16.085], [5.751, 5.567, 19.391], [6.131, 1.927, 14.506], [0.495, 2.339, 19.293], [0.623, 5.684, 21.523], [10.371, 7.063, 12.715], [1.873, 5.688, 23.111], [7.129, 5.69, 23.112], [1.687, 4.173, 18.978], [4.776, 0.401, 19.84], [2.462, 9.482, 18.558], [9.71, 0.441, 22.007], [3.345, 9.193, 21.727], [3.021, 0.441, 23.542], [3.346, 5.692, 21.725], [0.62, 2.188, 21.525], [8.276, 0.439, 23.534], [4.461, 0.441, 22.018], [9.88, 2.002, 17.7], [6.636, 4.891, 16.481], [0.654, 9.0, 19.379], [6.183, 9.359, 19.359], [4.462, 3.943, 22.016], [6.83, 3.96, 18.648], [3.245, 3.715, 17.789], [2.004, 3.865, 16.192], [0.622, 9.185, 21.525], [8.593, 2.189, 21.718], [1.874, 2.19, 23.111], [3.019, 7.44, 23.54], [0.325, 5.668, 19.309], [0.836, 2.559, 13.549], [4.617, 8.247, 14.388], [6.978, 8.9, 14.881], [8.974, 8.087, 15.558], [0.682, 8.675, 15.518], [3.665, 2.733, 13.985], [5.299, 2.194, 12.161], [0.018, 8.998, 11.546], [3.215, 5.819, 14.339], [8.632, 7.317, 17.379], [7.733, 3.066, 16.221], [2.205, 0.92, 12.73], [2.239, 1.791, 18.39], [8.912, 6.75, 14.153], [10.354, 9.396, 17.59], [9.855, 4.097, 16.119]]}, "structure_after_r2SCAN": {"cell_angstrom": [10.5, 10.5, 29.0], "elements": "O O Si O O O O O O O Si O O O Si Si O O Si Si O O Si Si O O Si O Si Si O Si Si Si Si Si O Si Si O Si O Si O O O O O Si O O O O O O Si O O O O O O O Si O O Si O O O O O O Hf Hf Hf O O O Hf O O O O O Hf O O O Hf Hf Hf O O O Hf O O O O O Hf O O O O O O O Hf O O O O Hf O Hf O O Hf Hf O O O Hf O O O O O Hf O Hf Hf Hf Hf O Hf O O O Hf O Hf O O Ca O Ca O Ca Ca O Mg O Ca O Mg O Ca", "tags": "1010001011010010111101101000001110001111111110101111000010000010000101112211222121112211111212222121121221212212111112122111222222211112111222211111111111111111", "positions_angstrom": [[8.422, 8.523, 10.416], [10.096, 2.97, 6.382], [3.894, 9.416, 13.546], [10.276, 7.886, 8.505], [8.275, 9.634, 7.862], [0.673, 5.413, 7.624], [7.792, 3.51, 10.623], [6.567, 9.819, 5.717], [3.841, 6.462, 10.936], [1.761, 2.02, 9.218], [7.968, 6.648, 6.731], [8.265, 8.984, 18.2], [10.433, 0.871, 7.926], [6.603, 4.826, 8.723], [4.336, 6.823, 14.966], [10.237, 1.318, 6.372], [0.452, 4.736, 14.016], [9.923, 2.175, 11.219], [10.282, 1.68, 12.77], [2.543, 5.58, 10.661], [8.426, 7.992, 5.875], [10.514, 0.092, 12.72], [5.061, 2.27, 15.049], [3.906, 7.888, 8.281], [3.347, 7.422, 16.161], [9.047, 0.356, 5.748], [1.273, 0.52, 8.758], [5.052, 3.951, 6.901], [8.095, 9.594, 6.249], [8.754, 8.41, 8.814], [9.055, 2.082, 13.784], [4.277, 8.005, 11.07], [3.035, 2.785, 9.831], [2.573, 0.771, 6.218], [4.541, 2.48, 7.352], [5.128, 10.182, 6.382], [3.286, 8.694, 12.137], [8.016, 1.913, 15.017], [7.348, 7.627, 11.434], [7.854, 7.915, 12.92], [6.68, 4.706, 10.365], [5.847, 8.203, 11.327], [0.366, 5.374, 12.531], [2.741, 4.378, 9.648], [1.946, 5.05, 12.086], [2.347, 10.496, 7.653], [4.726, 0.14, 12.976], [4.578, 6.407, 8.132], [9.391, 3.496, 10.43], [1.283, 6.483, 10.1], [7.375, 6.104, 10.935], [5.424, 4.233, 11.17], [7.896, 7.128, 8.3], [5.435, 1.147, 7.064], [3.135, 2.264, 6.556], [9.962, 4.317, 7.344], [8.277, 0.528, 15.86], [4.354, 2.448, 8.959], [2.32, 7.533, 8.042], [6.473, 6.124, 6.374], [8.878, 5.3, 6.621], [1.109, 0.936, 5.537], [4.012, 8.698, 9.655], [0.96, 6.769, 8.518], [9.624, 3.639, 8.791], [4.681, 8.892, 7.267], [5.628, 5.337, 7.524], [3.307, 2.33, 11.318], [3.78, 10.468, 5.458], [2.522, 9.742, 14.284], [9.986, 4.732, 11.333], [1.155, 10.106, 10.052], [6.392, 5.764, 21.391], [7.646, 2.262, 22.973], [2.488, 3.938, 13.979], [6.499, 2.404, 19.299], [9.115, 5.766, 21.578], [6.392, 2.262, 21.391], [6.354, 0.513, 23.348], [3.946, 7.675, 18.031], [6.353, 7.519, 23.347], [10.622, 0.448, 19.66], [2.279, 7.211, 19.011], [8.494, 5.613, 15.42], [1.1, 4.014, 23.339], [10.231, 7.514, 21.866], [5.778, 6.342, 15.475], [10.354, 7.557, 19.775], [4.468, 1.015, 15.88], [4.168, 0.518, 17.802], [9.266, 0.28, 17.673], [7.648, 9.261, 22.973], [7.708, 0.805, 18.938], [3.867, 2.265, 21.587], [6.395, 9.259, 21.389], [10.229, 4.014, 21.865], [1.1, 0.514, 23.34], [4.552, 5.607, 17.968], [9.116, 9.263, 21.579], [5.138, 3.953, 19.871], [7.258, 6.431, 17.808], [4.979, 7.517, 21.877], [10.448, 5.999, 17.44], [8.796, 7.512, 23.396], [3.541, 4.014, 23.399], [5.386, 7.597, 19.668], [6.353, 4.016, 23.348], [5.12, 2.301, 17.954], [8.794, 4.014, 23.391], [2.391, 9.263, 22.972], [10.306, 4.009, 19.779], [1.099, 7.514, 23.34], [5.403, 9.266, 17.604], [5.26, 3.644, 15.933], [6.155, 5.63, 19.254], [6.509, 1.855, 14.344], [0.935, 2.404, 19.134], [1.142, 5.758, 21.383], [10.508, 6.919, 12.761], [2.393, 5.762, 22.971], [7.648, 5.764, 22.972], [2.099, 4.232, 18.739], [5.237, 0.459, 19.694], [2.94, 9.511, 18.428], [10.23, 0.515, 21.867], [3.864, 9.267, 21.587], [3.54, 0.515, 23.402], [3.865, 5.766, 21.585], [1.139, 2.262, 21.385], [8.796, 0.513, 23.394], [4.98, 0.515, 21.878], [10.27, 2.08, 17.578], [6.962, 4.941, 16.356], [1.123, 9.063, 19.231], [6.63, 9.405, 19.203], [4.981, 4.016, 21.876], [7.235, 4.032, 18.436], [3.623, 3.721, 17.529], [2.378, 3.766, 15.957], [1.141, 9.259, 21.385], [9.112, 2.263, 21.578], [2.393, 2.264, 22.971], [3.539, 7.514, 23.4], [0.788, 5.755, 19.156], [1.197, 2.353, 13.248], [4.825, 8.24, 14.215], [7.156, 9.054, 14.855], [9.209, 8.268, 15.431], [0.968, 8.681, 15.408], [4.098, 2.735, 13.842], [5.424, 2.178, 11.981], [0.081, 8.786, 11.458], [3.49, 5.733, 14.152], [8.946, 7.306, 17.154], [8.071, 3.154, 16.005], [2.284, 0.562, 12.111], [2.657, 1.834, 18.205], [9.036, 6.892, 14.095], [10.823, 9.478, 17.456], [10.22, 4.146, 16.098]]}, "run_times": ["melt and quench of 2 cells with the learned potential PET-MAD, 64 runs (160 atoms): 1,933 to 5,438 s each on 4 vCPUs (AMD EPYC, Intel Xeon).", "r²SCAN relaxation, 127 runs (160 atoms): 93 to 488 s each on 16 vCPUs (AMD EPYC, Intel Xeon).", "HSE06 single point, 4 runs (160 atoms): 426 to 916 s each on 16 vCPUs (AMD EPYC, Intel Xeon)."]}